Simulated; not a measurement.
{"property": "core-level binding energies and their shifts (XPS)", "surface": "fluorinated monoclinic HfO₂(-111), with 18.3 F per nm²", "species": "SiF4 (silicon tetrafluoride), adsorbed whole. 1 of its F is bonded to 1 Hf of the surface.", "structure_from": "r²SCAN+rVV10 in our DFT code relaxed it, after a search with a learned potential. It's the lowest structure found in which the adsorbate stays whole, and its reactions, which may lead lower, weren't searched for. In that functional it lies at -0.47 eV from the clean slab and the free adsorbate.", "series": ["Core levels after adsorption of the compounds SiX4 on fluorinated monoclinic HfO₂(-111), with 18.3 F per nm², changing the ligands", "Core levels after adsorption of the compounds MF4 on fluorinated monoclinic HfO₂(-111), with 18.3 F per nm², changing the central atom M", "Core levels after adsorption of SiF4 on fluorinated crystalline oxides, changing the oxide", "Core levels after adsorption of SiF4 on monoclinic HfO₂(-111), changing how the surface is ended"], "slab": "The slab was cut from the bulk crystal, with 3 trilayers, of which the lowest is held. Some of the top layer's O were each exchanged for two F, at places that were sought with the learned potential PET-MAD and ranked in r²SCAN+rVV10. That layer is an oxyfluoride, with about a quarter of the F below the surface. Its back has the same ending, which is held too. Here its cell has 52 F, 36 Hf, 48 O and Si in all, on 1.31 nm², which makes 0.76 of the added species per nm². The clean face is metastable, as a rearranged form of a slab of 132 atoms lies about 2.0 eV lower in r²SCAN+rVV10.", "definition": "A binding energy is the energy that takes one electron out of that atom's core shell, with the other electrons relaxed and the nuclei held, as in the main line of an X-ray photoelectron spectrum (XPS). It counts from the clean face's vacuum level, with the substrate's own lines held where they are on the clean face, as spectra are aligned in practice. A measured spectrum counts from the sample's Fermi level, and so lies several eV lower, so it's the distances between the lines here, the substrate's included, that compare with one. A shift is this line less the other, so that a positive one is a higher binding energy. Its initial-state part is the change in the depth of the shell's Kohn–Sham level without a hole, and its final-state part is the rest, which is negative where the hole is better screened. Satellites, multiplets and vibrations are left out.", "method": "Plane-wave PAW DFT in VASP 6.6.1, in r²SCAN, HSE06 and PBEsol, all on that one structure, with a cutoff of 450 eV, real-space projectors, Gaussian smearing of 0.05 eV, the Γ point, and the Coulomb kernel cut off across the vacuum. The PAW files are F, Hf_sv_GW, O and Si_GW. Each energy is the difference of two self-consistent total energies, with and without the hole (ΔSCF). The hole is spherical and has no spin, and the rest of the core is frozen. The runs have no spin. The electron leaves the slab. Our own classical correction turns the thin slab, with a hole in every cell, into a thick solid with one hole. It treats the hole as a charge in a layered dielectric (after Komsa and Pasquarello, Phys. Rev. Lett. 110, 095505, 2013), whose permittivity is the slab's own answer to a field in r²SCAN. With a hole the bands' fillings are held, with few or no empty bands, so VASP's warnings of too few bands and of their order are expected. The energy is minimised until a step gains under 3 meV, or for at most 16 steps (twice, if those still gain over 30), in PBEsol from the ground state's orbitals, and then in each other functional from the last one's. That aims at the state which grows out of the ground state, though where the hole pulls an empty level down, electrons can drift into it. Charges are Bader's, from critic2, and count the hole's own. They're only a rough guide to a shift, since a hole makes its atom's basin swell, and the border between two atoms of one element moves easily. So a species' gain of Bader electrons overstates what the hole draws from the slab, most of all where its atom is bonded to the surface. A bond here is a distance within about 0.4 Å of the sum of two covalent radii.", "scale": "The calculation gives only differences, so each functional is made to match one measured line of each element, which no shift depends on: Si 2p3/2 at 107.1 eV in SiH4 gas (our estimate from the 107.3 eV that Ozaki et al., 2016 give for Si 2p, which we take for the doublet's centre); F 1s at 694.31 eV in HF gas (as given by Beach, 1985); Hf 4f7/2 at 14.2 eV from the Fermi level in hafnium (as given by the X-Ray Data Booklet), with HSE06 made to match r²SCAN on HfCl4 gas instead; O 1s at 539.9 eV in H2O gas (as given by Ozaki et al., 2016). ", "known_errors": "Our lab check was on OH, water and small molecules on oxides, half of them on TiO₂. r²SCAN missed 14 measured shifts between two lines of one element in one sample by 0.30 eV on average, or 11% of their mean size (HSE06 by 0.31 eV and PBEsol by 0.29 eV), and by 1.1 at most, and had the right sign in 14 of the 14 of 0.2 eV or more. It missed 4 distances between lines of unlike elements by 0.34 eV on average, or 0.16% (HSE06 by 0.26 eV and PBEsol by 0.53 eV), and by 0.5 at most. That met our own marks. It had no case like this one, with such a species on this sort of substrate, so these values' errors may be larger. A transition metal's own line in a compound is less sure: r²SCAN missed 6 measured shifts of Ti, Cr, Fe and Co between gases by 0.45 eV on average, or 18% (HSE06 by 0.30 eV). The scale of Hf is set in a metallic crystal, and carries over to other materials less well. On such scales r²SCAN's binding energies of gases were off from measurements by -0.1 to +0.1 eV for Sn, -1.2 to -0.3 eV for Ti, -1.1 to -0.3 eV for Cr, +0.3 to +0.4 eV for Fe and +0.2 to +0.9 eV for Co (at most 0.3%), and no other element was tested. A distance between such a line and another element's has that error too, and shifts between like compounds should be surer. On the molecules by which we chose the PAW files, r²SCAN's shifts differed on average from those of all-electron PySCF, whose whole core relaxes, by 0.18 eV for Si (7%; 6 molecules; 0.11 eV in the final-state part alone), 0.03 eV for F (3%; 8 molecules; 0.01 eV in the final-state part alone), 0.04 eV for Hf (2%; 3 molecules; 0.25 eV in the final-state part alone) and 0.03 eV for O (2%; 8 molecules; 0.05 eV in the final-state part alone). In tests on a few insulators and semiconductors, a line moved by 0.03 eV on average and 0.16 at most with the holes twice as far apart, at the same coverage (21 holes, in PBEsol); by 0.03 eV on average and 0.10 at most with a thicker slab (9 holes, in PBEsol); by 0.01 eV on average and 0.08 at most with a finer k-mesh (15 holes, in PBEsol); by 0.03 eV on average and 0.13 at most with a cutoff of 600 eV and exact projectors (9 holes, in r²SCAN). Between our thin slabs of one compound, the distance of the substrate's own lines from each other varies by up to about 0.4 eV (0.7 in SrTiO₃). No shift of a surface species from a free molecule was checked against measurements, and such a one also has the error of the face's vacuum level. The lines are for this coverage, and include the field of the species in the other cells. In three PBEsol tests outside metals, a quarter of the coverage moved a line by 0.14 to 0.37 eV, or 14 to 27% of the species' change to the vacuum level. A line also depends on its structure: bonds 0.02 Å shorter moved one molecule's Hf 4f by 0.22 eV.", "substrate": {"about": "Its own lines are of a hole on one atom near the clean slab's middle, which is only 5 Å under its outermost atoms, moved by their initial-state shifts to the mean of that element's atoms there.", "binding_energy_eV": {"Hf 4f7/2": {"r²SCAN": 23.8, "HSE06": 23.9, "PBEsol": 23.3}, "O 1s": {"r²SCAN": 537.84, "HSE06": 537.95, "PBEsol": 537.83}}, "standard_deviation_of_those_atoms'_levels_in_r²SCAN_eV": {"Hf": 0.08, "O": 0.21}, "electronic_permittivity_in_the_slab's_middle_in_r²SCAN": 4.4, "change_of_the_vacuum_level_from_the_clean_face's_in_r²SCAN_eV": -0.22}, "lines": [{"line": "Si 2p3/2", "atom": "Si1", "which_is": "Si in SiF4, bonded to 4 F", "atoms_like_it_with_itself": 1, "bond_lengths_ang": {"F": [1.55, 1.55, 1.55, 1.59]}, "height_over_the_clean_face's_outermost_heavy_atom_ang": 1.6, "binding_energy_eV": {"r²SCAN": 111.59, "HSE06": 111.72, "PBEsol": 111.22}, "shifts": [{"from": "free SiF4's Si bonded to 4 F", "eV": {"r²SCAN": -0.28, "HSE06": -0.25, "PBEsol": -0.37}, "initial-state_part_in_r²SCAN_eV": 0.83, "final-state_part_in_r²SCAN_eV": -1.11}], "in_r²SCAN": {"bader_charge_without_and_with_the_hole_e": [3.27, 3.64], "species'_gain_of_bader_electrons_with_the_hole": 0.05, "correction_for_the_hole's_images_already_included_eV": 2.9}}, {"line": "F 1s", "atom": "F2", "which_is": "F in SiF4, bonded to Si, and to Hf of the surface", "atoms_like_it_with_itself": 1, "bond_lengths_ang": {"Si": [1.59], "surface Hf": [2.64]}, "height_over_the_clean_face's_outermost_heavy_atom_ang": 0.4, "binding_energy_eV": {"r²SCAN": 694.37, "HSE06": 694.37, "PBEsol": 694.18}, "shifts": [{"from": "free SiF4's F bonded to Si", "eV": {"r²SCAN": -0.2, "HSE06": -0.18, "PBEsol": -0.35}, "initial-state_part_in_r²SCAN_eV": 1.35, "final-state_part_in_r²SCAN_eV": -1.55}], "in_r²SCAN": {"bader_charge_without_and_with_the_hole_e": [-0.83, -0.02], "species'_gain_of_bader_electrons_with_the_hole": 0.07, "correction_for_the_hole's_images_already_included_eV": 2.72}}, {"line": "F 1s", "atom": "F3", "which_is": "F in SiF4, bonded to Si", "atoms_like_it_with_itself": 3, "bond_lengths_ang": {"Si": [1.55]}, "height_over_the_clean_face's_outermost_heavy_atom_ang": 2.2, "binding_energy_eV": {"r²SCAN": 694.14, "HSE06": 694.16, "PBEsol": 694.03}, "shifts": [{"from": "free SiF4's F bonded to Si", "eV": {"r²SCAN": -0.43, "HSE06": -0.4, "PBEsol": -0.5}, "initial-state_part_in_r²SCAN_eV": 0.56, "final-state_part_in_r²SCAN_eV": -0.99}], "in_r²SCAN": {"bader_charge_without_and_with_the_hole_e": [-0.81, 0.03], "species'_gain_of_bader_electrons_with_the_hole": 0.04, "range_of_the_like_atoms'_initial-state_shifts_from_this_one_eV": [-0.03, 0.07], "correction_for_the_hole's_images_already_included_eV": 2.97}}, {"line": "Hf 4f7/2", "atom": "Hf4", "which_is": "surface Hf bonded to 3 O and 4 F, and to F of the species", "atoms_like_it_with_itself": 1, "bond_lengths_ang": {"O": [1.96, 1.99, 2.25], "F": [2.03, 2.05, 2.14, 2.36], "species F": [2.64]}, "height_over_the_clean_face's_outermost_heavy_atom_ang": -2.2, "binding_energy_eV": {"r²SCAN": 24.91, "HSE06": 25.05, "PBEsol": 24.35}, "shifts": [{"from": "the substrate's own line", "eV": {"r²SCAN": 1.1, "HSE06": 1.15, "PBEsol": 1.05}, "initial-state_part_in_r²SCAN_eV": 0.8, "final-state_part_in_r²SCAN_eV": 0.3}], "in_r²SCAN": {"bader_charge_without_and_with_the_hole_e": [2.71, 2.91], "correction_for_the_hole's_images_already_included_eV": 2.26}}], "agreement_of_the_functionals": {"shifts_whose_sign_they_agree_on": 4, "shifts_whose_sign_they_disagree_on": 0, "their_mean_span": "0.12 eV, or 24% of the shifts' mean size"}, "clean_face's_top_atoms'_binding_energies_in_r²SCAN_eV": ["F bonded to Hf, 0.0 Å deep: 690.96", "Hf bonded to 5 F and 3 O, 1.8 Å deep: 24.59", "F bonded to 2 Hf, 0.9 Å deep: 692.22", "F bonded to 3 Hf, 1.4 Å deep: 693.89", "Hf bonded to 5 F and 4 O, 2.1 Å deep: 25.17", "Hf bonded to 3 O and 4 F, 2.2 Å deep: 24.73", "Hf bonded to 3 F and 4 O, 2.7 Å deep: 24.60"], "structure": {"about": "In Å, with z along the outward normal. The atoms with lines are numbered, and the rest of the species and the slab's nearest atoms follow.", "cell_ang": [[11.87, 0.0, 0.0], [-4.945, 11.033, 0.0], [0.0, 0.0, 24.0]], "atoms": ["Si1 0.00 0.00 0.00", "F2 0.88 0.45 -1.25", "F3 -0.68 1.25 0.61", "Hf4 1.44 0.16 -3.81", "F 0.97 -0.63 1.04", "F -1.04 -1.05 -0.48", "O 0.97 2.04 -3.52", "O 1.40 -0.26 -5.75", "F 2.89 -0.31 -2.47", "F 0.24 -1.34 -3.10", "F 3.40 0.63 -4.51", "O -0.66 0.49 -4.55", "F 2.48 -1.93 -4.12", "F -1.35 1.34 -2.19", "F -2.70 -1.00 -2.74", "F -0.98 -3.41 -2.51", "F 1.49 -2.93 -1.61", "Hf 4.51 -1.22 -3.68", "Hf -0.29 0.68 -6.69", "Hf -1.54 -1.37 -4.35", "Hf -1.11 2.46 -3.71", "F 3.56 2.66 -2.74", "O 2.98 3.14 -5.08"]}, "run_times": ["the ground state of a slab in VASP, in PBEsol and then r²SCAN and then HSE06, with its answer to a field (137 atoms): 4,911 s on 16 vCPUs (AMD EPYC).", "a core hole of a slab in VASP, in PBEsol and then r²SCAN and then HSE06, 4 runs (137 atoms): 2,186 to 3,868 s each on 16 vCPUs (AMD EPYC, Intel Xeon)."]}